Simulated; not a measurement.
{"material": "amorphous Ta₆₇Hf₃₃ oxide", "nominal_atomic_percent": {"Hf": 9.9, "O": 70.01, "Ta": 20.09}, "how_its_cells_were_made": "The learned potential PET-MAD-S 1.6 cooled 6 melts of about 100 atoms (starting temperature 4500 K) at 98 to 99 K/ps, with its pressure corrected to DFT's, to 45% of their starting temperature, and then to 300 K in a few ps. VASP, in r²SCAN+rVV10 without spin, then relaxed each glass's atoms and volume at 0 K. Springs kept the hot anions from pairing. So fast a quench leaves more disorder than a real glass has, and the composition may really crystallise or unmix.", "cells": 6, "density": {"method": "The volume that VASP's r²SCAN+rVV10 gave after the learned potential's quench.", "known_error": "It was 4% from the measured density (root mean square) in 45 oxide glasses and dense films.", "g_per_cm3": 7.99}, "thermal_conductivity": {"method": "Calculated by the harmonic theory of Allen and Feldman, in r²SCAN+rVV10 without spin, by our plane-wave PAW DFT code. That relaxed each cell's atoms again at its volume, to 0.003 eV/Å, and found its force constants by perturbation theory, at 500 eV and Γ. They were interpolated to 4×4×4 wavevectors, with the long-ranged forces of the Born charges. A mode's diffusivity sums its couplings to the others by the heat flux, and we gave that sum's delta function a Gaussian's standard deviation of 1.1 to 1.2 meV, which is four spacings of the lower half of the modes. The modes have Bose–Einstein statistics, and the structure is frozen at every temperature. Anharmonicity, the long free paths of sound waves, any electrons' heat and a film's interfaces are left out.", "known_error": "It usually reads low, and it failed its check on films. For about 55 bulk oxide glasses at room temperature, it gave a median 0.8 of the measured value, and 0.65 to 1.1 for eight in ten. About a quarter of those were measured as diffusivities, which we multiplied by our own heat capacities. For 19 oxide and nitride films the median was 0.8 too, but that range was 0.5 to 1.6, and it predicted the changes between one laboratory's films no better than assuming none. In–Zn and In–Ga–Zn oxides read 0.45 to 0.75, and no oxide of Hf or Zr could be checked. Other temperatures are nearly unchecked, and the cold values can be much lower still, as Si₃N₄'s was at 100 K.", "numerical_tests": "In tests on three to fourteen oxide cells each, other k-points, a higher cutoff or HSE06 moved the value at 300 K by under 2%. Twice the atoms moved Al₂O₃'s by 2%, and SiO₂'s by −1 ± 8%. VASP's force constants, with our own sum, agreed within 3% in two cells.", "cautions": ["Some of these results are doubtful; see the notes after them."], "at_300_k_w_per_m_k": 0.693, "its_standard_error_over_the_cells": 0.02, "by_cell_at_300_k_w_per_m_k": {"1": 0.607, "2": 0.661, "3": 0.75, "4": 0.723, "5": 0.674, "6": 0.741}, "thermal_diffusivity_at_300_k_mm2_per_s": 0.305, "by_temperature_w_per_m_k": {"100 K": 0.359, "150 K": 0.481, "200 K": 0.573, "250 K": 0.642, "300 K": 0.693, "400 K": 0.76, "500 K": 0.8, "600 K": 0.824}, "notes_on_the_results": {"cautions": ["In cells 2 and 6, some interpolated modes away from Γ are imaginary, and are left out."]}}, "minimum_thermal_conductivity": {"method": "Cahill and Pohl's formula, for comparison, with the speeds of sound from Voigt's averages of VASP's r²SCAN+rVV10 elastic constants. For those a learned potential proposed how the ions follow a strain.", "known_error": "For about 75 oxides and nitrides, the value at 300 K was a median 1.0 times the measured one, and 0.7 to 1.6 for eight in ten. Such cells' Young's moduli average about a fifth under the measured ones, so the speeds are probably a tenth low.", "longitudinal_and_transverse_speeds_km_per_s": [4.06, 2.22], "at_300_k_w_per_m_k": 0.77, "at_high_temperature_w_per_m_k": 0.83}, "thermodynamics": {"method": "Our harmonic sums over the same r²SCAN+rVV10 modes of our DFT code, at constant volume.", "known_error": "They weren't checked against measurements. They leave out anharmonicity, expansion, the glass transition and the configurational entropy.", "heat_capacity_j_per_g_k": {"100 K": 0.123, "150 K": 0.18, "200 K": 0.225, "250 K": 0.258, "300 K": 0.284, "400 K": 0.317, "500 K": 0.337, "600 K": 0.349}, "vibrational_entropy_at_300_k_j_per_k_and_mole_of_atoms": 20.3, "zero_point_energy_mev_per_atom": 70.7}, "vibrations": {"method": "Our sums over the same harmonic r²SCAN+rVV10 modes and Allen–Feldman diffusivities of our DFT code, with the cells pooled. A participation ratio is 1 where all atoms share a mode's energy equally.", "known_error": "They weren't checked against measurements. In four cells of various glasses, VASP's wavenumbers agreed within about 5 cm⁻¹ (root mean square). So small a cell describes the lowest band poorly, and overstates a localised mode's participation ratio.", "columns": ["per cent of the modes", "their mean diffusivity in mm²/s", "per cent of the conductivity at 300 K", "their mean participation ratio at Γ", "per cent of the infrared intensity at Γ, by the Born charges of every cell"], "by_wavenumber_per_cm": {"0 to 100": [10.9, 0.503, 24.0, 0.24, 0.8], "100 to 200": [18.7, 0.331, 26.2, 0.33, 4.4], "200 to 300": [15.4, 0.25, 15.1, 0.36, 11.0], "300 to 400": [13.1, 0.261, 12.0, 0.33, 18.9], "400 to 500": [12.6, 0.227, 8.7, 0.28, 16.0], "500 to 600": [8.6, 0.233, 5.2, 0.22, 15.1], "600 to 700": [8.3, 0.246, 4.2, 0.22, 18.3], "700 to 800": [4.8, 0.298, 2.4, 0.21, 9.2], "800 to 900": [4.4, 0.311, 1.8, 0.2, 3.8], "900 to 1000": [2.8, 0.146, 0.4, 0.1, 2.3], "1000 to 1100": [0.4, 0.047, 0.0, 0.05, 0.2]}}, "dielectric_response": {"method": "Perturbation theory in r²SCAN+rVV10 by our DFT code, on a shifted 2×2×2 mesh, with the ions' part from the harmonic modes at Γ. One soft mode can dominate that part in a cell, so these are medians over every cell.", "known_error": "These weren't themselves checked against measurements. In 356 oxide cells both constants were a median 2% above those of a method in VASP, whose static constant erred by about 25% against measured oxides. That one was 1.6 to 1.8 times too high for five of nine films with much La or Zr, and only 0.4 to 0.6 of the four highest measured constants, those of Nb₂O₅, SrTa₂O₆, LaLuO₃ and a bismuth borate.", "electronic_dielectric_constant": 4.28, "static_dielectric_constant": 19.2, "mean_born_charges_e": {"Hf": 5.19, "O": -2.47, "Ta": 6.03}}, "run_times": ["r²SCAN+rVV10 relaxation, perturbation theory with a field and Allen–Feldman sums in our DFT code, 6 runs (97 to 100 atoms): 638 to 833 s each on 16 vCPUs (AMD EPYC)."]}